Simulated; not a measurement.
{"formula": "InCrTe3", "space_group": "P2_1/m", "property": "relaxed structure and formation energy", "method": {"name": "r²SCAN+rVV10", "program": "dft", "known_error": "On layered crystals in our tests, it missed measured formation enthalpies by 0.08 eV per atom and volumes by 1.9% on average. Its competing phases and elements may have used any of our builds. Put on one zero, their energies agreed within 0.13 meV per atom in nine of ten, but about one magnetic run in fifty ended in another state."}, "notes": ["A learned potential took the relaxation's first steps, and DFT finished it. No distortion of lower symmetry was looked for, except any that an order of spins or orbitals brings, so the crystal may be unstable against one.", "The values with spin–orbit coupling rest on a further run, with no atom moved and the spins started along c. All the others leave it out.", "The hull is built from a list of measured and predicted phases of these elements, in the same method. Most of those were relaxed by a learned potential and then loosely by DFT, which in a few left the potential's cell as it was.", "In our tests the cohesive energies of 22 transition metals missed by 0.4 eV per atom on average, and a compound carries its elements' errors in proportion.", "The states at the Fermi level are averaged over about 0.1 eV.", "A label such as Te1 counts that element's sites, in the structure's order.", "The formation energy is relative to fcc In, antiferromagnetic bcc Cr and trigonal Te.", "Our list of phases has no other structure of this formula, so none was compared.", "r²SCAN+rVV10 can give a metal moments that are too large, or that the real one lacks, and can choose the wrong order."], "values": {"formation_energy_eV_per_atom": -0.371, "energy_above_hull_meV_per_atom": 66, "cohesive_energy_eV_per_atom": 3.15, "band_gap_eV": 0.0, "states_at_fermi_level_per_eV_per_atom": 0.16, "unenhanced_sommerfeld_coefficient_mJ_per_K2_per_mol_of_atoms": 0.38, "density_g_per_cm3": 6.26, "volume_Å3_per_atom": 29.17, "magnetic_order": "antiferromagnetic", "kind_of_order_is_decided_in_this_method": true, "net_moment_μB_per_formula_unit": 0.0, "formation_energy_with_spin_orbit_eV_per_atom": -0.367, "band_gap_with_spin_orbit_eV": 0.0, "states_at_fermi_level_with_spin_orbit_per_eV_per_atom": 0.23, "dimensions_of_bonding": 2, "is_polar": false, "nearest_neighbours_Å": {"Cr–Te": 2.75, "In–Te": 2.79}, "neighbours": {"In": "6 Te (3 at 2.79 to 2.81 and 3 at 3.26 to 3.53 Å)", "Cr": "6 Te at 2.75 to 2.81 Å [CrTe₆ octahedron, angles 85 to 96°]", "Te1": "1 Cr at 2.76 Å and 2 In at 2.81 Å", "Te2": "2 Cr at 2.75 Å and 1 In at 2.79 Å", "Te3": "3 Cr (1 at 2.77 and 2 at 2.81 Å) and 3 In (2 at 3.26 and 1 at 3.53 Å)"}, "lowest_mixture_of_other_formulas": [{"formula": "Cr2Te3", "space_group": "P-31c", "share_of_atoms": 0.5, "formation_energy_eV_per_atom": -0.454, "structure_is_from": "the Materials Project"}, {"formula": "In2Te3", "space_group": "Cc", "share_of_atoms": 0.5, "formation_energy_eV_per_atom": -0.42, "structure_is_from": "our own calculations"}], "energy_above_that_mixture_meV_per_atom": 66}, "structure": {"cell": {"a": 7.299, "b": 4.098, "c": 9.754, "beta": 90.71}, "sites": [["In", "2e", 0.0962, 0.25, 0.2737], ["Cr", "2e", 0.4176, 0.25, 0.6647], ["Te", "2e", 0.1222, 0.25, 0.8379], ["Te", "2e", 0.4525, 0.25, 0.1736], ["Te", "2e", 0.7254, 0.25, 0.502]], "relaxed_in": "r²SCAN+rVV10", "before_relaxation": {"source": "a calculated one from the Alexandria database", "space_group": "P2_1/m", "cell": {"a": 7.496, "b": 4.127, "c": 9.774, "beta": 90.65}, "sites": [["In", "2e", 0.096, 0.25, 0.2669], ["Cr", "2e", 0.4185, 0.25, 0.6615], ["Te", "2e", 0.1319, 0.25, 0.8348], ["Te", "2e", 0.4563, 0.25, 0.1792], ["Te", "2e", 0.7163, 0.25, 0.5021]]}}, "notes_on_the_results": {"notes": ["Through its 6 Te, In shares edges with 4 In and 5 Cr, and corners with 3 Cr. Through its 6 Te, Cr shares edges with 5 In and 4 Cr, and corners with 3 In.", "The strongest bonds, judged by their lengths, form layers, and the shortest contact between those is Te–Te at 4.03 Å.", "It has no gap, as the valence and conduction bands overlap, by at least 0.45 eV.", "With spin–orbit coupling it has no gap, as the valence and conduction bands overlap by at least 0.55 eV. Without it there is none, as they overlap by at least 0.45 eV. The two overlaps come from different k-points, so a change in them needn't all be the coupling's."]}, "run_times": {"relaxation_and_ground_state": ["The learned potential PET-OMat, first guess at the structure, which DFT may not use (10 atoms): 10 s on 4 vCPUs (AMD EPYC).", "r²SCAN+rVV10 single point (10 atoms, 36 k-points, spin-polarised): 18 s on 4 vCPUs (AMD EPYC).", "r²SCAN+rVV10 single point, 13 runs (spin-polarised, light settings): from 9 s (10 atoms, 120 k-points) to 24 s (20 atoms, 60 k-points) on 16 vCPUs, summing to 2.9 min.", "r²SCAN+rVV10 relaxation, 5 runs (spin-polarised): from 26 s (10 atoms, 120 k-points, 9 steps) to 88 s (20 atoms, 81 k-points, 8 steps) on 16 vCPUs (AMD EPYC), summing to 4.4 min.", "r²SCAN+rVV10 single point with band energies, 3 runs (20 atoms, 144 k-points, spin-polarised): from 47 s (bands at 15 k-points) to 2.0 min (bands at 140 k-points) on 16 vCPUs (AMD EPYC), summing to 3.6 min.", "r²SCAN+rVV10 single point with density of states (20 atoms, 36 k-points, 288-point k-mesh for the density of states, spin-polarised): 70 s on 16 vCPUs (Intel Xeon).", "r²SCAN+rVV10+SOC single point with density of states (20 atoms, 36 k-points, 288-point k-mesh for the density of states): 1.7 min on 16 vCPUs (AMD EPYC).", "r²SCAN+rVV10+SOC single point with band energies (20 atoms, 36 k-points, bands at 15 k-points): 73 s on 16 vCPUs (AMD EPYC).", "Together these used 4.0 vCPU-hours."]}}